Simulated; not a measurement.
{"formula": "LaAuGe", "space_group": "P6_3mc", "property": "phonon spectrum", "method": {"name": "harmonic phonons by finite displacements in r²SCAN", "program": "The DFT code for the forces and phonopy 4.13 for the interpolation, with our own scripts for the force constants and sums", "known_error": "In our tests on crystals that r²SCAN makes metals without moments, the entropy at 298 K was typically 2% from the measured one and at worst 13% too low (13 crystals), the highest optical frequency at Γ, without any longitudinal shift, typically 4% and at worst 14% (14), and the zone's boundary wasn't tested."}, "notes": ["The force constants are from frozen waves at 8 distinct wavevectors, on a superlattice that is at least 16 Å across.", "The electrons are smeared by 0.15 eV, which weakens any anomaly that comes from the Fermi surface.", "The sums over the modes are given whether or not the crystal survives to each temperature, and leave out anharmonicity, thermal expansion and the electrons' part.", "The k-points can move a metal's low modes far: in our tests a denser mesh raised one by half in one metal, and made a large imaginary one real in another.", "An instability that the Fermi surface causes between the calculated wavevectors could be missed, as could a weak one to a uniform strain.", "The Debye temperature is that of a Debye spectrum with the same mean frequency, and can lie far from the usual one, which rests on the sound waves.", "The dispersion's lines are in the reciprocal axes of the conventional cell, and run from Γ up to the wave that doubles the primitive cell. A point with * is interpolated, which is least sure for the lowest branches, and can make a real mode imaginary.", "The values leave out spin–orbit coupling."], "values": {"has_imaginary_modes": false, "highest_frequency_cm-1": 212, "optical_frequencies_at_gamma_cm-1": [63, 63, 65, 66, 82, 82, 97, 97, 104, 114, 145, 183, 183, 184, 184], "frequencies_at_zone_boundary_cm-1": {"A": [40, 40, 40, 40, 54, 54, 86, 86, 93, 93, 93, 93, 140, 140, 184, 184, 184, 184], "M": [48, 62, 62, 63, 70, 74, 81, 83, 88, 98, 98, 108, 112, 127, 192, 197, 199, 204], "L": [51, 51, 62, 62, 72, 72, 85, 85, 92, 92, 104, 104, 116, 116, 194, 194, 202, 202]}, "dispersion_cm-1": {"(ζ, 0, 0)": {"ζ = 0": [0, 0, 0, 63, 63, 65, 66, 82, 82, 97, 97, 104, 114, 145, 183, 183, 184, 184], "ζ = 1/8*": [23, 24, 43, 60, 64, 67, 68, 84, 87, 96, 99, 106, 114, 139, 185, 185, 188, 188], "ζ = 1/4": [42, 43, 53, 64, 69, 75, 78, 85, 93, 93, 96, 112, 113, 127, 190, 192, 193, 196], "ζ = 3/8*": [49, 57, 58, 63, 67, 77, 84, 87, 90, 93, 98, 112, 114, 122, 193, 196, 197, 202], "ζ = 1/2": [48, 62, 62, 63, 70, 74, 81, 83, 88, 98, 98, 108, 112, 127, 192, 197, 199, 204]}, "(ζ, ζ, 0)": {"ζ = 0": [0, 0, 0, 63, 63, 65, 66, 82, 82, 97, 97, 104, 114, 145, 183, 183, 184, 184], "ζ = 1/6*": [46, 49, 54, 65, 70, 74, 81, 92, 93, 94, 94, 113, 113, 124, 187, 191, 198, 201], "ζ = 1/4": [51, 58, 66, 67, 72, 74, 84, 90, 92, 96, 105, 111, 113, 117, 185, 188, 207, 208], "ζ = 1/3*": [56, 56, 70, 71, 71, 72, 81, 92, 92, 102, 110, 110, 113, 113, 184, 184, 209, 212], "ζ = 1/2": [48, 62, 62, 63, 70, 74, 81, 83, 88, 98, 98, 108, 112, 127, 192, 197, 199, 204]}, "(0, 0, ζ)": {"ζ = 0": [0, 0, 0, 63, 63, 65, 66, 82, 82, 97, 97, 104, 114, 145, 183, 183, 184, 184], "ζ = 1/8*": [11, 11, 17, 61, 61, 65, 68, 84, 84, 97, 97, 108, 111, 146, 183, 183, 184, 184], "ζ = 1/4*": [21, 21, 32, 55, 55, 63, 72, 87, 87, 96, 96, 104, 118, 148, 183, 183, 184, 184], "ζ = 3/8*": [31, 31, 45, 48, 48, 59, 78, 90, 90, 95, 95, 95, 130, 146, 184, 184, 184, 184], "ζ = 1/2": [40, 40, 40, 40, 54, 54, 86, 86, 93, 93, 93, 93, 140, 140, 184, 184, 184, 184]}}, "density_of_states": {"bin_width_cm-1": 20, "percent_of_modes": [0, 2, 13, 19, 23, 17, 3, 0, 0, 16, 7]}, "mean_frequency_cm-1": 108, "mean_frequency_by_element_cm-1": {"La": 96, "Au": 80, "Ge": 148}, "debye_temperature_of_the_mean_frequency_K": 207, "widest_gap_cm-1": 35, "branch_groups": [{"branches": 14, "range_cm-1": [0, 148], "kinetic_energy_percent": {"La": 42, "Au": 40, "Ge": 18}}, {"branches": 4, "range_cm-1": [183, 212], "kinetic_energy_percent": {"Ge": 86, "Au": 10}}], "zero_point_energy_meV_per_atom": 20.1, "vibrational_free_energy_meV_per_atom": {"50 K": 19, "100 K": 12, "200 K": -17, "298 K": -58, "600 K": -226, "1000 K": -509}, "vibrational_entropy_J_per_K_mol_atoms": {"50 K": 7.7, "100 K": 19.4, "200 K": 34.7, "298 K": 44.3, "600 K": 61.5, "1000 K": 74.2}, "isochoric_heat_capacity_J_per_K_mol_atoms": {"50 K": 12.9, "100 K": 20.1, "200 K": 23.5, "298 K": 24.3, "600 K": 24.8, "1000 K": 24.9}, "isochoric_specific_heat_at_298_K_J_per_g_K": 0.178, "mean_on_site_force_constant_N_per_m": {"La": 82, "Au": 90, "Ge": 107}, "rms_displacement_along_one_axis_at_298_K_Å": {"La": 0.09, "Au": 0.096, "Ge": 0.098}, "rms_displacement_along_one_axis_at_0_K_Å": {"La": 0.037, "Au": 0.035, "Ge": 0.044}, "rms_displacement_by_axis_at_298_K_Å": {"La": {"c": 0.087, "perpendicular to c": 0.092}, "Au": {"c": 0.112, "perpendicular to c": 0.086}, "Ge": {"c": 0.127, "perpendicular to c": 0.08}}}, "structure": {"cell": {"a": 4.484, "c": 8.246}, "sites": [["La", "2a", 0, 0, 0], ["Au", "2b", "1/3", "2/3", 0.2392], ["Ge", "2b", "1/3", "2/3", 0.7705]], "relaxed_in": "r²SCAN", "starting_structure": "a measured one from the Crystallography Open Database"}, "ground_state": {"method": "r²SCAN", "program": "dft", "energy_above_hull_meV_per_atom": 0, "magnetic_order": "none"}, "notes_on_the_results": {"notes": ["The zone's boundary is listed only where a wave doubles the cell. The softest mode there has 54% of its kinetic energy on Au, 30% on La and 16% on Ge, and moves the atoms mostly perpendicular to c."]}, "run_times": {"this_property": ["r²SCAN single point (6 atoms, 864 k-points): 27 s on 4 vCPUs (AMD EPYC).", "r²SCAN single point, 43 runs: from 28 s (6 atoms, 864 k-points) to 2.9 min (24 atoms, 216 k-points) on 16 vCPUs, summing to 69 min.", "phonopy, phonon spectrum and thermal properties from given force constants (6 atoms): 1 s on 4 vCPUs (Intel Xeon).", "phonopy, phonon density of states from given force constants (6 atoms): 1 s on 4 vCPUs (Intel Xeon).", "phonopy, phonon dispersion from given force constants (6 atoms): 1 s on 4 vCPUs (Intel Xeon).", "Together these used 18 vCPU-hours."]}}